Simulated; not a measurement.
{"film": "amorphous In–Ga–Zn oxide (In:Ga:Zn = 1:3:6)", "defect": "one added H", "method": "Plane-wave PAW DFT in VASP 6.6.1, with the potentials In_d, Ga_d_GW, Zn, O and H, at 450 eV, in a periodic amorphous cell of about 72 metal atoms, made self-consistent at the one k-point (¼, ¼, ¼). Each run begins with a rough one in PBEsol, which in a charged cell gives a BRMIX warning, as it starts from neutral atoms. Every run is a single point at a structure that r²SCAN relaxed in our DFT code, in a cell that a learned potential had quenched. A defect's structure is a minimum from a search about one site. It needn't be the lowest there, nor its charge the stable one. The cell has one defect for about 100 O, and a uniform background cancels any charge. Its O are matched to the perfect film's by the least movement, which also names any vacant site, and a distance from the defect is from the nearest of that site and its H. r²SCAN and LAK are meta-GGAs, and HSE06 is a screened hybrid. A quadrupole coupling, as NMR sees it, is C_Q = eQV_zz/h, where V_zz is the largest principal value in size of the electric field gradient at the nucleus, with the atoms at rest and no spin. η is that tensor's asymmetry, from 0 to 1, and near 1 the sign of C_Q means little. Q is 2.85783 for ²H, −25.58 for ¹⁷O, 772 for ¹¹⁵In, 107 for ⁷¹Ga and 122 for ⁶⁷Zn, in mb (Pyykkö, Mol. Phys. 116, 1328, 2018), the last good to 8%. The cores are frozen, so their polarisation is left out. The atoms described are any H, any hydroxyl's O, the nearest metal to any H on metal and, where electrons are trapped, the nearby metal or pair of metals whose spheres gain most s electrons in r²SCAN. Beside an H, those must also match the metals that hold the electrons in our DFT code. If that leaves no O or no metal, the most changed one is added, which is that within 4 Å whose 1s level the defect moves most, up or down. In, Ga and Zn count as bonded to O within 2.65, 2.35 and 2.5 Å, and to H within 2.45, 2.2 and 2.25, and H to O within 1.3.", "film's_making": "The film is modelled by 8 cubic, periodic and stoichiometric cells of 154 atoms, with no surface and no hydrogen of their own. A learned potential cooled each from a melt, at 10 K/ps from 1,900 to 700 K, at no pressure. r²SCAN relaxed the cells to zero pressure, though a cube keeps a shear stress of about 1 GPa, and aged them: it put a vacancy (neutral, and +2) or a proton at each O, or a hydride beside each metal atom, relaxed, undid that and relaxed again, and kept any form that was over 0.04 eV lower with no O–O or metal–metal bond. A wider search can still find lower ones. A sputtered or ALD film isn't made so, and its structure may differ.", "known_errors": "Against PySCF's r²SCAN with all electrons in 11 small molecules, the gradients at In, Ga and Zn were on average 10 to 12% too small with the usual potentials, and 2 to 4% with semicore ones, which free the next s and p shells. With either they were about 4% too small at O, and 3% too large at H. In four cells of amorphous InGaZnO₄, semicore potentials raised In's by 10%, Ga's by 9% and Zn's by 4%. No value here is corrected for that. In five defects' cells with the usual potentials, a cutoff of 600 eV or four k-points moved an element's in r²SCAN by under 1% on average. No larger cell was tried, and no second code has repeated a film.", "lab_check": "Against seven measured couplings of Zn, Ga and O in crystalline oxides and hydroxides, r²SCAN's median miss was 20%, which misses our bar of 15%, LAK's 20% and HSE06's 18%. r²SCAN's were 20 to 26% too small at three Ga, 43% at the one Zn, and up to 17% too large at three O. With semicore potentials, which we tried afterwards, its median miss was 18%. We found none at In or H, or in a film.", "series": "Quadrupole couplings: added H atoms in amorphous In–Ga–Zn oxide (In:Ga:Zn = 1:3:6)", "cell": {"name": "cell 3, site 120", "atoms_with_no_defect": "In7 Ga21 Zn42 O84", "side_Å": 12.53, "film's_density_g/cm³": 5.44}, "charge": "+1", "hydrogen_is": "a hydroxyl", "atoms_within_4_Å_of_the_defect_or_described_below,_by_their_numbers_in_this_cell,_xyz_in_Å": "H 154: 0.00 0.00 0.00; O 111: 0.39 0.86 0.22; Ga 21: -0.65 1.43 1.81; Zn 60: 2.37 0.43 0.16; O 146: 2.02 -1.41 0.59; O 89: -1.94 0.20 1.66; Zn 43: -0.72 2.32 -0.91; O 141: -1.72 1.18 -1.99; Ga 12: 1.17 -2.05 2.13; O 76: -0.63 -2.41 2.16; O 151: -0.98 3.07 0.93; Zn 40: 1.64 -2.87 -0.66; O 70: 3.14 1.10 -1.43; O 84: 0.47 1.78 3.18; Zn 31: -0.91 0.43 -3.54; Zn 37: -3.70 0.22 0.74; Zn 47: -2.16 -1.29 2.85; O 77: 1.30 -2.64 -2.52; O 137: 0.62 3.59 -1.33; O 152: 0.03 -3.89 -0.28; O 130: 1.59 -0.87 3.46; O 102: 0.98 0.95 -3.67; O 120: 3.32 1.13 1.78", "nuclei": [{"nucleus": "²H of atom 154", "is": "a hydroxyl's H", "neighbours_(and_how_many_O_each_metal_has)": "nearest O at 0.969 and 2.54 Å; its O has Ga at 1.99 Å (4 O), Zn at 2.03 Å (4 O), Zn at 2.15 Å (4 O)", "C_Q_MHz": {"r²SCAN": 0.294, "LAK": 0.293, "HSE06": 0.295}, "η": {"r²SCAN": 0.03, "LAK": 0.03, "HSE06": 0.03}}, {"nucleus": "¹⁷O of atom 111", "is": "a hydroxyl's O", "neighbours_(and_how_many_O_each_metal_has)": "Ga at 1.99 Å (4 O), Zn at 2.03 Å (4 O), Zn at 2.15 Å (4 O); H at 0.969 Å", "from_the_defect_Å": 0.97, "in_the_perfect_film": "Ga at 1.90 Å (4 O), Zn at 1.92 Å (4 O), Zn at 2.03 Å (4 O), Zn at 2.09 Å (5 O)", "moved_from_there_Å": 0.96, "in_the_perfect_film_in_r²SCAN": {"C_Q_MHz": 3.14, "η": 0.38}, "C_Q_MHz": {"r²SCAN": -6.3, "LAK": -6.59, "HSE06": -6.3}, "η": {"r²SCAN": 0.37, "LAK": 0.33, "HSE06": 0.38}}, {"nucleus": "⁶⁷Zn of atom 60", "is": "the most changed metal within 4 Å", "neighbours": "O at 1.88, 1.93, 2.01 and 2.03 Å; nearest metal Zn at 3.03 Å", "from_the_defect_Å": 2.42, "in_the_perfect_film": "O at 1.90, 1.90, 1.92 and 2.07 Å; nearest metal Zn at 2.83 Å", "moved_from_there_Å": 0.06, "in_the_perfect_film_in_r²SCAN": {"C_Q_MHz": 22.0, "η": 0.57}, "C_Q_MHz": {"r²SCAN": -23.2, "LAK": -23.3, "HSE06": -24.1}, "η": {"r²SCAN": 0.69, "LAK": 0.7, "HSE06": 0.65}}], "other_atoms_within_4_Å": {"columns": "the atom (and its neighbours), its distance from the defect in Å, C_Q in MHz in the perfect film in r²SCAN, the same here in r²SCAN, LAK and HSE06, and η here in r²SCAN", "rows": ["Ga 21 (4 O) 2.40 23.1 29.2 29.6 30.8 0.97", "O 146 (GaZn3) 2.54 3.28 3.52 3.31 3.59 0.92", "O 89 (GaZn2) 2.56 5.36 5.41 5.02 5.53 0.78", "Zn 43 (4 O) 2.59 24.4 32.9 33.4 33.8 0.91", "O 141 (GaZn2) 2.88 5.62 4.86 4.49 5.01 0.04", "Ga 12 (4 O) 3.18 15.9 13.7 13.6 14.2 0.28", "O 76 (Ga2Zn) 3.30 5.42 5.38 4.98 5.58 0.32", "O 151 (InGaZn2) 3.35 -2.11 -1.80 -1.70 -1.90 0.59", "Zn 40 (4 O) 3.37 18.8 19.2 19.4 19.6 0.65", "O 70 (In2Zn) 3.62 5.98 5.98 5.44 6.30 0.49", "O 84 (GaZn2, was Ga2Zn) 3.68 4.77 -2.92 -2.76 -3.06 0.42", "Zn 31 (4 O, was 3 O) 3.68 56.7 36.1 36.7 37.0 0.52", "Zn 37 (4 O) 3.78 19.3 22.6 23.1 23.0 0.59", "Zn 47 (5 O) 3.81 -23.7 -26.0 -26.5 -26.8 0.78", "O 77 (GaZn2) 3.87 3.82 4.05 3.77 4.23 0.59", "O 137 (In2Zn2) 3.88 -2.70 -2.38 -2.19 -2.59 0.14", "O 152 (GaZn2) 3.90 4.61 4.90 4.46 5.09 0.54", "O 130 (Ga2Zn) 3.90 5.61 5.70 5.37 5.88 0.77", "O 102 (InZn3) 3.92 3.05 3.45 3.20 3.52 0.29", "O 120 (GaZn3) 3.93 -1.97 -2.42 -2.35 -2.50 0.79"]}, "run_times": ["r²SCAN ground state, with core levels and field gradients, in VASP, 2 runs (154 to 155 atoms): 355 to 700 s each on 16 vCPUs (AMD EPYC, Intel Xeon).", "LAK ground state, with core levels and field gradients, in VASP (155 atoms): 504 s on 16 vCPUs (Intel Xeon).", "HSE06 ground state, with core levels and field gradients, in VASP (155 atoms): 2,660 s on 16 vCPUs (AMD EPYC)."]}